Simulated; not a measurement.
{"formula": "RbNaAgAs", "space_group": "P2_1/m", "property": "electric field gradients and quadrupole couplings", "method": {"name": "r²SCAN+rVV10", "program": "dft", "known_error": "In our tests on 74 crystals, 83 quadrupole couplings of various elements lay typically 10% from the measured ones, and within 25% four times in five, though small ones can be far off."}, "notes": ["The gradients are for atoms at rest. Vzz is the tensor's principal value of largest size. A coupling is the size of eQVzz/h, for the isotope's tabulated quadrupole moment Q (Stone, IAEA, INDC(NDS)-0833, 2021)."], "caution": "Some of these results are doubtful; see the notes after them.", "values": {"sites": {"Rb": {"Vzz_1e21_V_per_m2": -2.85, "asymmetry": 0.59, "isotope": "87Rb", "quadrupole_coupling_size_MHz": 9.2, "highest_NQR_line_MHz": 4.86}, "Na": {"Vzz_1e21_V_per_m2": 0.72, "asymmetry": 0.16, "isotope": "23Na", "quadrupole_coupling_size_MHz": 1.81, "highest_NQR_line_MHz": 0.907}, "Ag": {"Vzz_1e21_V_per_m2": -20.7, "asymmetry": 0.36}, "As": {"Vzz_1e21_V_per_m2": -6.13, "asymmetry": 0.84, "Vzz_axis": "at 76° to its shortest bond (to Ag)", "isotope": "75As", "quadrupole_coupling_size_MHz": 46.1, "highest_NQR_line_MHz": 25.6}}}, "structure": {"cell": {"a": 5.873, "b": 5.689, "c": 6.765, "beta": 104.33}, "sites": [["Rb", "2e", 0.4402, 0.25, 0.8142], ["Na", "2e", 0.8167, 0.25, 0.5065], ["Ag", "2a", 0, 0, 0], ["As", "2e", 0.2224, 0.25, 0.2966]], "relaxed_in": "r²SCAN+rVV10", "starting_structure": "a calculated one from the Open Quantum Materials Database"}, "ground_state": {"method": "r²SCAN+rVV10", "program": "dft", "energy_above_hull_meV_per_atom": 26, "magnetic_order": "none"}, "notes_on_the_results": {"notes": ["By Löwdin's projections, As's p orbital along the axis of Vzz holds 1.62 electrons, and the two across it 1.47 each on average. These counts move charge from anions to cations, so they compare only between sites with like neighbours, and to about 0.03 electron. In our tests an imbalance of under 0.2 electron followed the gradient poorly.", "Where the asymmetry is near 1, Vzz's sign and axis say little.", "The remaining notes are on the crystal's structure and ground state.", "At its size, the gap in r²SCAN+rVV10 is typically 20 to 40% too narrow, by our tests, and can be under half the real one."]}, "run_times": {"this_property": ["r²SCAN+rVV10 single point with electric field gradients (8 atoms, 200 k-points): 27 s on 4 vCPUs (Intel Xeon).", "r²SCAN+rVV10 single point (8 atoms, 200 k-points): 49 s on 4 vCPUs (Intel Xeon).", "Together these used 5.1 vCPU-minutes."]}}